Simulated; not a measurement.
{"material": "Cmcm CaAg(010) on Cmcm HfGe₂(001)", "family": "joints between two conductors", "design": {"substrate": "HfGe2", "film": "CaAg", "fit": 1}, "method": "One abrupt interface between two stoichiometric slabs in vacuum, at 0 K, with the film strained to the substrate. Indices are on the axes of each space group's standard setting. Each crystal was relaxed beforehand in r²SCAN+rVV10 in VASP. The learned potential PET-MAD ranked its faces and endings, and with D3 chose the arrangement, and but for magnetic metals and some other magnets set the film's thinning and inner displacements and each slab's far face, which DFT holds as they are. r²SCAN+rVV10 in our DFT code (PAW, 480 eV, dipole correction) relaxed up to 6 Å on each side of the interface, and the same atoms of each slab alone, for up to three pairs of endings. The values are those of the pair with the highest work of separation less the cost of its two cuts, which is the potential's less what the bare slabs gain in DFT.", "check_against_measurements": {"summary": "The works were compared with published values for 30 pairs. The 6 pairs of solid elements, whose values rest on estimated surface energies, were 0.27 J/m² off (root mean square), but the 24 of a metal on a carbide, nitride or boride, mostly measured as liquid drops and then raised by 28% (the median by which the solid metals' calculated surface energies exceed their liquids' measured surface tensions), were 1.3 J/m² too high on average, and their differences hardly beat predicting none (1.15 against 1.26 J/m²). The work functions of 41 faces, nearly all of elements, were 0.31 eV off, and 0.11 eV too low on average. Works between other compounds, and the distance, are unchecked. About a fifth of the library was added after this comparison: most of its magnets, ordered alloys and semimetals, every crystal of over 24 atoms, and those with Pr, Nd or a noble gas.", "properties": {"work of separation": {"bar": "missed, with an error in a change of 1.18 J/m², against a bar of 0.45 and 1.44 for predicting no change", "least_change_taken_as_resolved": "1.45 J/m²"}, "contact potential": {"bar": "missed, with an error in a change of 0.41 eV, against a bar of 0.30 and 0.82 for predicting no change", "least_change_taken_as_resolved": "0.45 eV"}}}, "warnings": ["Nothing tests how far the two crystals would react in time, or whether this interface could be grown. Other faces, endings or oxygen contents can give very different values."], "substrate": {"formula": "HfGe2", "space_group": "Cmcm", "lattice_lengths_A": [3.78, 14.938, 3.733], "face": "(001)", "cells_in_the_ending": 1, "outer_planes_before_relaxing": "HfGe₂, HfGe₂ at 1.9 Å", "on_the_relaxed_bare_face": "each element's outermost atom lies at a depth of 0.0 Å for Ge and 0.3 Å for Hf", "bare_work_function_eV": 4.35}, "film": {"formula": "CaAg", "space_group": "Cmcm", "lattice_lengths_A": [3.979, 11.276, 4.695], "face": "(010)", "cells_in_the_ending": 1, "outer_planes_before_relaxing": "Ca, Ag at 0.8 Å, Ag at 2.4 Å", "on_the_relaxed_bare_face": "each element's outermost atom lies at a depth of 0.0 Å for Ca and 0.8 Å for Ag", "note": "The lattice lengths are the unstrained crystal's, and the bare levels the strained film's.", "bare_work_function_eV": 2.78}, "fit": "6 cells of CaAg(010) on 4 of HfGe₂(001), with [001] along [310], in 112.9 Å² and 156 atoms; the film is strained by +1.5% and −0.7% in the plane and −0.2% along its normal", "values": {"work_of_separation_J_per_m2": 1.45, "shortest_distance_across_A": 2.73, "contact_potential_eV": -1.57}, "standard_errors": {}, "definitions": {"work_of_separation_J_per_m2": "The energy to part the interface into two relaxed slabs, with the film still strained.", "shortest_distance_across_A": "The shortest distance between an atom of the substrate and one of the film.", "contact_potential_eV": "The film's work function less the substrate's, on the bare faces that join."}, "search": ["the learned potential PET-MAD, with D3's dispersion, relaxed 32 placings, and has a work of separation of 1.59 J/m² for this one", "HfGe₂ ends, before relaxing and in one cell of its face, in HfGe₂, HfGe₂ at 1.9 Å", "CaAg ends, before relaxing and in one cell of its face, in Ca, Ag at 0.8 Å, Ag at 2.4 Å"], "other_endings": [], "bonding": "shortest distance across 2.73 Å (Ag–Ge, the film's atom first); contacts within 1.17 times their covalent radii and 0.7 Å of both atoms' shortest: Ag–Ge 3.5 per nm² at 2.73–3.05 Å, Ca–Ge 11.5 per nm² at 2.77–3.30 Å, Ag–Hf 4.4 per nm² at 3.09–3.42 Å, Ca–Hf 4.4 per nm² at 3.19–3.55 Å", "structure": {"cell_A": [[5.67, 7.469, 0.0], [-9.449, 7.469, 0.0], [0.0, 0.0, 43.2]], "symbols": "Hf Ge Ge Hf Ge Ge Hf Ge Ge Hf Ge Ge Hf Ge Ge Hf Ge Ge Hf Ge Ge Hf Ge Ge Hf Ge Ge Hf Ge Ge Hf Ge Ge Hf Ge Ge Hf Ge Ge Hf Ge Ge Hf Ge Ge Hf Ge Ge Hf Ge Ge Hf Ge Ge Hf Ge Ge Hf Ge Ge Hf Ge Ge Hf Ge Ge Hf Ge Ge Hf Ge Ge Hf Ge Ge Hf Ge Ge Hf Ge Ge Hf Ge Ge Ca Ag Ag Ca Ca Ag Ag Ca Ca Ag Ag Ca Ca Ag Ag Ca Ca Ag Ag Ca Ca Ag Ag Ca Ca Ag Ag Ca Ca Ag Ag Ca Ca Ag Ag Ca Ca Ag Ag Ca Ca Ag Ag Ca Ca Ag Ag Ca Ca Ag Ag Ca Ca Ag Ag Ca Ca Ag Ag Ca Ca Ag Ag Ca Ca Ag Ag Ca Ca Ag Ag Ca", "substrate_atoms": 84, "positions_from_the_learned_potential_A": [[-1.89, 9.0, 7.96], [-7.55, 6.94, 7.61], [-3.77, 11.18, 7.73], [-3.78, 13.4, 9.57], [-3.78, 8.29, 9.74], [-1.88, 11.24, 9.52], [-1.89, 9.09, 11.56], [-7.56, 6.53, 11.54], [-3.78, 11.23, 11.51], [-3.78, 13.36, 13.41], [-3.78, 8.35, 13.41], [-1.89, 11.21, 13.41], [-1.92, 9.09, 15.24], [-7.57, 6.58, 15.29], [-3.81, 11.24, 15.3], [-3.8, 13.4, 17.27], [-3.79, 8.25, 17.06], [-1.94, 11.28, 17.2], [-1.88, 9.05, 18.74], [-7.45, 6.86, 19.08], [-3.71, 11.15, 19.22], [1.89, 9.0, 7.96], [-3.78, 6.94, 7.61], [0.01, 11.18, 7.73], [-5.67, 5.94, 9.57], [0.0, 8.29, 9.74], [-3.77, 3.78, 9.52], [1.89, 9.09, 11.56], [-3.78, 6.53, 11.54], [0.0, 11.23, 11.51], [-5.67, 5.89, 13.41], [-0.0, 8.35, 13.41], [-3.78, 3.74, 13.41], [1.92, 9.07, 15.24], [-3.77, 6.53, 15.24], [0.0, 11.21, 15.27], [-5.64, 5.91, 17.16], [-0.01, 8.31, 16.96], [-3.74, 3.76, 17.2], [1.81, 9.0, 18.77], [-3.68, 6.79, 19.14], [-0.01, 11.08, 18.84], [-5.67, 9.0, 7.96], [3.78, 6.94, 7.61], [1.9, 3.71, 7.73], [1.89, 5.94, 9.57], [-7.56, 8.29, 9.74], [-5.66, 11.24, 9.52], [-5.67, 9.09, 11.56], [3.78, 6.53, 11.54], [1.89, 3.76, 11.51], [1.89, 5.89, 13.41], [-7.56, 8.35, 13.41], [-5.67, 11.21, 13.41], [-5.67, 9.09, 15.26], [3.77, 6.53, 15.3], [1.9, 3.76, 15.35], [1.87, 5.91, 17.26], [-7.56, 8.37, 17.09], [-5.65, 11.25, 17.34], [-5.61, 8.94, 18.88], [3.65, 6.95, 19.38], [1.89, 3.62, 19.08], [0.0, 1.53, 7.96], [0.0, 6.94, 7.61], [-1.88, 3.71, 7.73], [-1.89, 5.94, 9.57], [3.78, 8.29, 9.74], [0.0, 3.78, 9.52], [-0.0, 1.62, 11.56], [0.0, 6.53, 11.54], [-1.89, 3.76, 11.51], [-1.89, 5.89, 13.41], [3.78, 8.35, 13.41], [-0.0, 3.74, 13.41], [-0.01, 1.6, 15.26], [0.02, 6.49, 15.25], [-1.87, 3.74, 15.28], [-1.89, 5.9, 17.16], [3.79, 8.25, 17.13], [-0.02, 3.76, 17.33], [0.01, 1.53, 18.91], [-0.1, 7.04, 19.06], [-1.98, 3.77, 19.19], [-1.44, 10.11, 35.59], [-4.12, 3.26, 34.82], [0.13, 8.86, 33.21], [-5.7, 4.51, 32.45], [0.13, 8.86, 30.05], [-5.7, 4.5, 29.27], [1.71, 7.62, 27.63], [-4.12, 3.26, 26.86], [-1.4, 10.08, 24.37], [1.46, 10.78, 23.58], [0.12, 8.83, 21.5], [-2.29, 2.02, 21.53], [-4.27, 6.37, 35.59], [-1.28, 7.0, 34.82], [-2.7, 5.13, 33.21], [-2.86, 8.24, 32.45], [-2.7, 5.13, 30.05], [-2.86, 8.24, 29.27], [-1.13, 3.88, 27.63], [-1.29, 6.99, 26.86], [-4.3, 6.35, 24.48], [-1.18, 6.89, 23.62], [-2.64, 5.07, 21.91], [0.31, 5.23, 21.11], [-4.59, 12.6, 35.59], [-7.27, 5.75, 34.82], [-3.02, 11.35, 33.21], [-8.85, 7.0, 32.45], [-3.02, 11.35, 30.05], [-8.85, 6.99, 29.27], [-1.44, 10.1, 27.63], [-7.27, 5.75, 26.86], [-4.58, 12.59, 24.52], [-7.27, 5.75, 23.62], [-2.59, 11.11, 21.76], [-5.54, 5.19, 21.1], [-7.42, 8.86, 35.59], [-4.43, 9.49, 34.82], [-5.85, 7.62, 33.21], [-6.01, 10.73, 32.45], [-5.85, 7.62, 30.05], [-6.01, 10.73, 29.27], [-4.28, 6.37, 27.63], [-4.44, 9.48, 26.86], [-7.42, 8.85, 24.5], [-4.5, 9.57, 23.79], [-6.28, 8.03, 21.78], [-3.09, 8.14, 21.63], [1.71, 7.62, 35.59], [-0.97, 0.77, 34.82], [3.28, 6.38, 33.21], [-2.55, 2.02, 32.45], [3.28, 6.37, 30.05], [-2.55, 2.01, 29.27], [-4.59, 12.59, 27.63], [-0.97, 0.77, 26.86], [1.64, 7.7, 24.44], [4.81, 8.14, 23.78], [3.03, 6.5, 22.11], [-3.51, 13.98, 21.26], [-1.12, 3.88, 35.59], [1.87, 4.51, 34.82], [0.45, 2.64, 33.21], [0.29, 5.75, 32.45], [0.45, 2.64, 30.05], [0.29, 5.75, 29.27], [-7.43, 8.86, 27.63], [1.86, 4.5, 26.86], [-1.13, 3.84, 24.46], [1.82, 4.48, 23.73], [0.77, 2.27, 21.8], [-5.77, 11.1, 21.42]], "relaxed_positions_A": [[-1.89, 9.0, 7.96], [-7.55, 6.94, 7.61], [-3.77, 11.18, 7.73], [-3.78, 13.4, 9.57], [-3.78, 8.29, 9.74], [-1.88, 11.24, 9.52], [-1.89, 9.09, 11.56], [-7.56, 6.53, 11.54], [-3.78, 11.23, 11.51], [-3.78, 13.36, 13.41], [-3.78, 8.35, 13.41], [-1.89, 11.21, 13.41], [-1.91, 9.08, 15.23], [-7.58, 6.57, 15.3], [-3.81, 11.24, 15.3], [-3.81, 13.39, 17.31], [-3.77, 8.31, 17.07], [-1.96, 11.26, 17.2], [-1.88, 9.05, 18.84], [-7.45, 6.83, 19.1], [-3.76, 11.13, 19.21], [1.89, 9.0, 7.96], [-3.78, 6.94, 7.61], [0.01, 11.18, 7.73], [-5.67, 5.94, 9.57], [0.0, 8.29, 9.74], [-3.77, 3.78, 9.52], [1.89, 9.09, 11.56], [-3.78, 6.53, 11.54], [0.0, 11.23, 11.51], [-5.67, 5.89, 13.41], [0.0, 8.35, 13.41], [-3.78, 3.74, 13.41], [1.93, 9.06, 15.24], [-3.77, 6.56, 15.28], [-0.01, 11.22, 15.28], [-5.65, 5.89, 17.19], [-0.02, 8.4, 16.99], [-3.72, 3.77, 17.17], [1.83, 9.02, 18.77], [-3.72, 6.8, 19.11], [0.0, 11.07, 18.82], [-5.67, 9.0, 7.96], [3.78, 6.94, 7.61], [1.9, 3.71, 7.73], [1.89, 5.94, 9.57], [-7.56, 8.29, 9.74], [-5.66, 11.24, 9.52], [-5.67, 9.09, 11.56], [3.78, 6.53, 11.54], [1.89, 3.76, 11.51], [1.89, 5.89, 13.41], [-7.56, 8.35, 13.41], [-5.67, 11.21, 13.41], [-5.67, 9.07, 15.26], [3.77, 6.56, 15.32], [1.88, 3.75, 15.34], [1.88, 5.9, 17.29], [-7.55, 8.35, 17.1], [-5.66, 11.24, 17.27], [-5.63, 8.95, 18.87], [3.65, 6.96, 19.34], [1.92, 3.59, 19.08], [0.0, 1.53, 7.96], [0.0, 6.94, 7.61], [-1.88, 3.71, 7.73], [-1.89, 5.94, 9.57], [3.78, 8.29, 9.74], [0.0, 3.78, 9.52], [-0.0, 1.62, 11.56], [0.0, 6.53, 11.54], [-1.89, 3.76, 11.51], [-1.89, 5.89, 13.41], [3.78, 8.35, 13.41], [0.0, 3.74, 13.41], [0.0, 1.59, 15.25], [0.01, 6.56, 15.29], [-1.86, 3.74, 15.29], [-1.88, 5.89, 17.22], [3.81, 8.33, 17.12], [-0.01, 3.75, 17.3], [0.04, 1.53, 18.94], [-0.06, 7.04, 19.04], [-1.99, 3.71, 19.23], [-1.49, 10.03, 35.66], [-4.17, 3.18, 34.89], [0.08, 8.78, 33.28], [-5.75, 4.42, 32.52], [0.08, 8.78, 30.11], [-5.75, 4.42, 29.34], [1.65, 7.53, 27.69], [-4.18, 3.18, 26.92], [-1.5, 10.01, 24.37], [1.38, 10.71, 23.56], [-0.13, 9.04, 21.5], [-2.33, 1.91, 21.56], [-4.33, 6.29, 35.66], [-1.34, 6.92, 34.89], [-2.76, 5.05, 33.28], [-2.92, 8.16, 32.52], [-2.76, 5.04, 30.11], [-2.92, 8.16, 29.34], [-1.18, 3.8, 27.69], [-1.34, 6.91, 26.92], [-4.35, 6.25, 24.52], [-1.22, 6.78, 23.63], [-2.68, 4.96, 21.93], [0.25, 5.18, 21.07], [-4.64, 12.52, 35.66], [-7.32, 5.67, 34.89], [-3.07, 11.27, 33.28], [-8.9, 6.91, 32.52], [-3.07, 11.27, 30.11], [-8.9, 6.91, 29.34], [-1.5, 10.02, 27.69], [-7.33, 5.67, 26.92], [-4.64, 12.52, 24.56], [-7.35, 5.65, 23.63], [-2.5, 10.93, 21.62], [-5.59, 5.11, 21.14], [-7.48, 8.78, 35.66], [-4.49, 9.41, 34.89], [-5.91, 7.54, 33.28], [-6.07, 10.65, 32.52], [-5.91, 7.53, 30.11], [-6.07, 10.65, 29.34], [-4.33, 6.29, 27.69], [-4.49, 9.4, 26.92], [-7.45, 8.74, 24.51], [-4.59, 9.46, 23.83], [-6.42, 7.99, 21.7], [-3.2, 8.03, 21.68], [1.66, 7.54, 35.66], [-1.02, 0.69, 34.89], [3.23, 6.29, 33.28], [-2.6, 1.93, 32.52], [3.23, 6.29, 30.11], [-2.6, 1.93, 29.34], [-4.65, 12.51, 27.69], [-1.03, 0.69, 26.92], [1.61, 7.63, 24.47], [4.78, 8.04, 23.8], [2.99, 6.4, 22.12], [-3.54, 13.91, 21.26], [-1.18, 3.8, 35.66], [1.81, 4.43, 34.89], [0.39, 2.56, 33.28], [0.23, 5.67, 32.52], [0.39, 2.55, 30.11], [0.23, 5.67, 29.34], [-7.48, 8.78, 27.69], [1.81, 4.42, 26.92], [-1.19, 3.75, 24.48], [1.74, 4.44, 23.75], [0.67, 2.22, 21.89], [-5.8, 11.02, 21.49]], "largest_force_eV_per_A": 0.046}, "run_times": ["structure search with the learned potential PET-MAD and D3 (156 atoms): 156 s on 16 vCPUs (AMD EPYC).", "r²SCAN+rVV10 relaxation of a slab in our DFT code, 2 runs (84 to 156 atoms): 432 to 1,206 s each on 16 vCPUs (Intel Xeon).", "r²SCAN+rVV10 single point of a slab in our DFT code (156 atoms): 356 s on 60 vCPUs (AMD EPYC).", "r²SCAN+rVV10 single point of a slab in our DFT code (84 atoms): 116 s on 16 vCPUs (Intel Xeon).", "r²SCAN+rVV10 relaxation of a slab in our DFT code (72 atoms): 329 s on 16 vCPUs (Intel Xeon).", "r²SCAN+rVV10 single point of a slab in our DFT code (72 atoms): 564 s on 16 vCPUs (Intel Xeon)."]}